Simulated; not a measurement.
{"formula": "Li2Au", "space_group": "Pnma", "property": "electric field gradients and quadrupole couplings", "method": {"name": "r²SCAN", "program": "dft", "known_error": "These runs use's own PAW data, which differ from the ground state's."}, "notes": ["The gradients are for atoms at rest. Vzz is the tensor's principal value of largest size. A coupling is the size of eQVzz/h, for the isotope's tabulated quadrupole moment Q (Stone, IAEA, INDC(NDS)-0833, 2021). A site's number counts its element's sites in the structure's order.", "Spin–orbit coupling is left out, which can move the gradients at and beside Au. In our tests it moved some heavy elements' by next to nothing, and Bi's in Bi₂Se₃ by over half."], "caution": "Some of these results are doubtful; see the notes after them.", "values": {"sites": {"Li1": {"Vzz_1e21_V_per_m2": 0.08, "asymmetry": 0.28, "isotope": "7Li", "quadrupole_coupling_size_MHz": 0.079, "highest_NQR_line_MHz": 0.04}, "Li2": {"Vzz_1e21_V_per_m2": -0.05, "asymmetry": 0.27, "isotope": "7Li", "quadrupole_coupling_size_MHz": 0.052, "highest_NQR_line_MHz": 0.026}, "Au": {"Vzz_1e21_V_per_m2": -10.2, "asymmetry": 0.99, "isotope": "197Au", "quadrupole_coupling_size_MHz": 135, "highest_NQR_line_MHz": 77.8}}}, "structure": {"cell": {"a": 4.927, "b": 4.426, "c": 8.499}, "sites": [["Li", "4c", 0.1338, 0.25, 0.1644], ["Li", "4c", 0.178, 0.25, 0.5168], ["Au", "4c", 0.1918, 0.25, 0.8388]], "relaxed_in": "r²SCAN", "starting_structure": "a guess, made by putting other elements into another crystal's structure, and relaxing or resizing it with learned potentials"}, "ground_state": {"method": "r²SCAN", "program": "dft", "energy_above_hull_meV_per_atom": 0, "magnetic_order": "none"}, "notes_on_the_results": {"notes": ["At Au, a coarser mesh of k-points changes the gradient by 5%.", "By Löwdin's projections in the DFT code, Au's d orbitals hold 9.85 electrons, and dxy + dx²−y² − (dxz + dyz)/2 − dz² is +0.01, with z along the axis of Vzz. These counts move charge from anions to cations, so they compare only between sites with like neighbours, and to about 0.03 electron. A positive imbalance makes Vzz more positive, but uneven p orbitals, which aren't counted, often outweigh it.", "The gradient at Au is less sure than the known error says. Those of linear gold(I) were 11 to 38% too small, and those of square-planar gold(III) up to 1.9 mm/s off, most of all where the measured one is near zero.", "At Li1 and Li2, a coarser mesh of k-points may change the gradient by up to a quarter, or by 0.04 × 10²¹ V/m² where it is small.", "Where the asymmetry is near 1, Vzz's sign and axis say little."]}, "run_times": {"this_property": ["r²SCAN single point with electric field gradients (12 atoms, 1,056 k-points): 71 s on 4 vCPUs (Intel Xeon).", "r²SCAN single point with electric field gradients on a coarser k-mesh as a check (12 atoms, 448 k-points): 22 s on 4 vCPUs (Intel Xeon).", "r²SCAN single point (12 atoms, 448 k-points): 33 s on 4 vCPUs (Intel Xeon).", "Together these used 8.4 vCPU-minutes."]}}